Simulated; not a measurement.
{"formula": "LiMnIn2Br5", "space_group": "Cmc2_1", "property": "band gap", "method": {"name": "HSE06, without phonons or spin–orbit coupling", "program": "dft", "known_error": "We have no test on such magnets, and in our tests on 44 magnetic insulators of 3d metals HSE06 missed the measured gap by 0.7 eV on average."}, "notes": ["HSE06's band edges were sought on its k-mesh, at points where the ground state's bands lie at or near their edges, and where its own levels pointed to a narrower gap. So a place that symmetry doesn't fix is usually taken from those bands, and is only rough.", "HSE06 with spin–orbit coupling isn't set up here for magnets.", "Spin–orbit coupling, which is left out, may change this gap.", "Coordinates of k are in the reciprocal axes of the conventional cell.", "The remaining notes are on the crystal's structure and ground state.", "r²SCAN+U+rVV10 can choose the wrong magnetic order, or give one to a crystal that really has none."], "caution": "The crystal's structure or ground state is in some doubt; see the notes after the results.", "structure": {"cell": {"a": 4.051, "b": 18.498, "c": 13.77}, "sites": [["Li", "4a", 0, 0.0567, 0], ["Mn", "4a", 0, 0.2927, 0.4226], ["In", "4a", 0, 0.3693, 0.1316], ["In", "4a", 0, 0.3953, 0.768], ["Br", "4a", 0, 0.0045, 0.6581], ["Br", "4a", 0, 0.1488, 0.4426], ["Br", "4a", 0, 0.1903, 0.0559], ["Br", "4a", 0, 0.2174, 0.7922], ["Br", "4a", 0, 0.4407, 0.396]], "relaxed_in": "r²SCAN+U+rVV10 (U = 1.7 eV on Mn)", "starting_structure": "a calculated one from the Alexandria database"}, "values": {"band_gap_eV": 2.31, "gap_type": "indirect", "valence_top_at": "zone-boundary point k = (0, 1, 0)", "conduction_bottom_at": "near k = (0.48, 0.03, 0)", "least_direct_gap_eV": 2.69, "least_direct_gap_at": "near k = (0.48, 0.03, 0)", "band_gap_with_spin_orbit_eV": null, "sizes_of_the_largest_moments_within_atomic_spheres_μB": {"Mn": 4.57}}, "ground_state": {"method": "r²SCAN+U+rVV10", "program": "dft", "energy_above_hull_meV_per_atom": 30, "band_gap_eV": 1.94, "magnetic_order": "antiferromagnetic", "kind_of_order_is_decided_in_this_method": false}, "notes_on_the_results": {"notes": ["The remaining notes are on the crystal's structure and ground state.", "The magnetic order is undecided, since the lowest states are too close to rank with confidence."]}, "run_times": {"this_property": ["HSE06 single point with band energies (18 atoms, 20 k-points, bands at 6 k-points, spin-polarised): 1.9 min on 16 vCPUs (Intel Xeon).", "PBEsol+U single point (18 atoms, 10 k-points, spin-polarised): 23 s on 4 vCPUs (Intel Xeon).", "HSE06 single point (18 atoms, 20 k-points, spin-polarised): 42 s on 16 vCPUs (Intel Xeon).", "Together these used 43 vCPU-minutes."]}}